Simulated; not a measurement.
{"formula": "Mg6PtGa", "space_group": "I4/mmm", "property": "optical response and colour of a metal", "method": {"name": "r²SCAN", "program": "dft", "known_error": "In our tests on 21 metals, its reflectance near 633 nm missed the measured one by 4 percentage points in the median, but by 19 to 28 in copper, TiN and AuAl₂, and in an earlier test by 38 in VN."}, "notes": ["The spectrum is that of independent particles, without local fields or spin–orbit coupling. The free electrons' damping isn't calculated, but taken as 0.1 eV. The transitions between bands are smeared by 0.1 eV, and their lifetimes, which would smooth peaks and dips, are left out.", "A reflectance is a flat surface's at normal incidence, and the colour is that of its mirror reflection in daylight. They and ε are means over polarisations. The film is free-standing and has that mean ε, and the sunlight is AM1.5G. The sphere is far smaller than the wavelength, and a value for a range is a mean over photon energy.", "The lowest plasmon is taken as the first energy at which ε₁ rises through zero with an ε₂ under 2, or under 5 if that zero is sharp. The strongest peak of energy loss can lie far higher. Over 8 eV ε₁ often grazes zero, so the plasmon can be many eV wide, and another zero could have counted. Its energy hasn't been tested against measurement."], "values": {"unscreened_plasma_energy_of_free_electrons_eV": 6.44, "least_unscreened_plasma_energy_over_polarisations_eV": 4.76, "polarisation_of_plasmon_and_onset": "across c", "lowest_plasmon_eV": 11.97, "interband_onset_eV": null, "reflectance_percent": {"450 nm": 77, "550 nm": 82, "633 nm": 82, "650 nm": 81}, "permittivity_at_633_nm": {"ε1": -28, "ε2": 19}, "interband_ε2": {"0.5 eV": 85, "0.75 eV": 67, "1 eV": 64, "1.25 eV": 44, "1.5 eV": 32, "2 eV": 17, "3 eV": 6.7, "5 eV": 2.4}, "plasmonic_quality_−ε1/ε2_at_633_nm": 1.5, "colour_CIELAB": {"L*": 93, "a*": -2, "b*": 4, "C*": 4}, "sunlight_absorbed_by_an_opaque_piece_percent": 19, "daylight_through_a_10_nm_film_percent": 21, "width_of_hyperbolic_range_eV": 0.0, "absorption_of_a_small_sphere_in_water_um2_per_um3": {"400 to 700 nm": 11, "700 to 1350 nm": 2.2}, "mean_interband_ε2_from_800_to_2500_nm": 56}, "structure": {"cell": {"a": 4.705, "c": 13.943}, "sites": [["Mg", "4e", 0, 0, 0.2446], ["Mg", "8g", 0, 0.5, 0.1073], ["Pt", "2a", 0, 0, 0], ["Ga", "2b", 0, 0, 0.5]], "relaxed_in": "r²SCAN", "starting_structure": "a calculated one from the Alexandria database"}, "ground_state": {"method": "r²SCAN", "program": "dft", "energy_above_hull_meV_per_atom": 99, "magnetic_order": "none"}, "notes_on_the_results": {"notes": ["The free electrons' plasma energy is 6.44 eV (7.1 across c and 4.8 along c). The plasmon is given for light polarised across c, where the crystal conducts best. With the transitions between bands, the lowest plasmon lies at 11.97 eV, where that polarisation's ε₁ rises through zero and ε₂, with the free electrons' part, is 0.42.", "For light polarised across c, the ε₂ of the transitions between bands is already over 1 at 0.3 eV, the lowest energy that is looked at, so no onset is given. A clear window, in which it stays under 1 just above the plasmon, is looked for only where the plasmon lies under 5 eV.", "The absorption of a small sphere of it in water has no strong, clear peak between 0.5 and 5 eV, but rises to 211 μm² per μm³ by 5 eV. The sphere's plasmon needs ε₁ near −3.5 and a small ε₂."]}, "run_times": {"this_property": ["r²SCAN single point with independent-particle optics (8 atoms, 400 k-points, 200-point k-mesh for the optics, 97 bands, k·p interpolation between the k-points): 30 s on 4 vCPUs (AMD EPYC)."]}}